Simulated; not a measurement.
{"property": "XPS core-level shifts at a defect", "host": "zinc-blende CdTe", "formula": "CdTe", "space_group": "F-43m", "defect": "Ag on a site of Cd", "symbol": "Ag_Cd(-1)", "charge": -1, "series": ["Core-level shifts of the host's atoms around a guest on a site of Cd in zinc-blende CdTe"], "method": "Every value is calculated by DFT, and not measured, in the plane-wave PAW program VASP 6.6.1. The cell has 216 sites, on a lattice from r²SCAN in our DFT code, with one mean-value k-point, a cutoff of 320 eV and the PAW files Ag, Cd and Te_GW. The start is the lowest state of this charge in an earlier search of many sites, shapes and spins, in r²SCAN and HSE06. Its relaxation is in the meta-GGA r²SCAN, as a closed shell. That state's bonds, charges and core levels are used to choose at most three atoms, within 5.5 Å of the defect. On that structure, r²SCAN, the screened hybrid HSE06 and the GGA PBEsol give each one's binding energy as the difference of two total energies (ΔSCF), without and with a whole core hole. Its electron leaves the cell, the valence electrons relax, and the atoms and the other core electrons are held. The hole has no spin, and there is no spin–orbit coupling. Such an energy holds a constant of the PAW file, so only its shift is given, from a reference in the same supercell. Our own code aligns each cell with the perfect one by its far atoms' core levels, and takes out the potential of a charged defect's images, as Kumagai and Oba's point charges (Phys. Rev. B 89, 195205) in the crystal's calculated static permittivity. Bader charges are from critic2, with the smooth valence density summed in the whole density's basins, so they can differ from all-electron ones. The warm-ups start from neutral atoms' density, which in a charged cell draws a harmless warning from VASP's mixer (BRMIX).", "definitions": "A positive shift is to a higher binding energy. It's that between two peaks of one sample, with one Fermi level, in the limit of few defects. A defect that moves the Fermi level also moves all the peaks together, which isn't counted. A charged defect's own potential is counted, with no screening by free carriers or by a nearby defect of the other sign. The initial-state part is from the Kohn–Sham core level in the ground state, and the screening part is the rest, which is negative where the electrons screen the hole better than at the reference. The final state is the one that an SCF with a closed shell reached, and there are no satellites, widths or intensities. Few atoms lie beside a dilute defect, so a shift doesn't show that its peak could be seen. A small v is a vacancy.", "lab_check": "This method missed its lab check, whose mark was a mean miss of 25%. On 36 shifts of a host's atom with one or two known bonds changed, r²SCAN's mean miss was 0.63 eV, or 56% of the measured shifts' mean size (59% in HSE06 and 52% in PBEsol). Of the 34 that were measured at 0.3 eV or more, it gave 33 the right sign and 1 almost no shift, but it gave the smaller shift of Si–H in silicon the wrong sign. All are lines of O, C, Si, Ge or As, so no metal's line was checked, and none was measured at a lone defect in a bulk crystal. They are of the same bond at a surface, at an interface or in a film, where its strain, screening and charge differ. Our shift was too large in 13 of the 14 where our defect was charged (mostly O–H), and too small in 15 of the 22 where it was neutral. On 6 shifts between two forms of a guest, mostly in heavily doped or implanted samples, r²SCAN's mean miss was 2.55 eV (89%), with every sign right. Most of that miss is from two shifts in SiO₂ between forms of opposite charge, which it made about 2.5 times too large.", "known_error": "In our tests in r²SCAN, a cell about twice as large moved 35 shifts at 16 charged defects by a mean 0.02 eV (1.5% of their mean size) and at most 0.08, and 12 shifts at 6 neutral ones by a mean 0.04 eV (6%) and at most 0.15, at a deep defect in silicon. A cutoff of 600 eV with harder PAW files for the light elements moved 20 shifts by a mean 0.01 eV (0.7%). Like atoms' core levels in the perfect cells differ by up to 0.04 eV, and mostly by under 0.01, so a shift of under 0.1 eV means little. Searching 61 defects again, with three times the random moves, found a lower state at 7 of their 183 stable charges (4%).", "notes": ["Ag's own line isn't given, as this defect is the reference for Ag's other forms in this crystal."], "lines": [{"line": "Te 3d", "atom": "Te5", "which": "the Te whose bonds the defect changes most, or one of several such, which is on or near a site of its own, 2.8 Å from the nearest part of the defect", "neighbours_in_r²SCAN": "1 Ag at 2.79 Å and 3 Cd at 2.80 Å", "Bader_charge_in_r²SCAN_e": -0.54, "against": "the line of Te in the perfect crystal", "shift_eV": {"r²SCAN": -0.49, "HSE06": -0.51, "PBEsol": -0.43}, "agreement_between_methods": "The three methods agree on the sign. They span 0.08 eV, or 17% of their mean size.", "parts_in_r²SCAN_eV": {"initial_state": -0.49, "screening": 0.0}, "alignment_and_images_included_in_r²SCAN_eV": -0.18, "reference_sites_in_r²SCAN": [{"neighbours": "4 Cd at 2.84 Å", "Bader_charge_e": -0.6}]}, {"line": "Cd 3d", "atom": "Cd8", "which": "of the Cd at and around the defect, the one with the largest initial-state shift, which is on or near a site of its own, 4.6 Å from the nearest part of the defect", "neighbours_in_r²SCAN": "4 Te at 2.80 to 2.85 Å", "Bader_charge_in_r²SCAN_e": 0.59, "against": "the line of Cd in the perfect crystal", "shift_eV": {"r²SCAN": -0.31, "HSE06": -0.32, "PBEsol": -0.29}, "agreement_between_methods": "The three methods agree on the sign. They span 0.03 eV, or 10% of their mean size.", "parts_in_r²SCAN_eV": {"initial_state": -0.31, "screening": 0.0}, "alignment_and_images_included_in_r²SCAN_eV": -0.17, "reference_sites_in_r²SCAN": [{"neighbours": "4 Te at 2.84 Å", "Bader_charge_e": 0.6}]}], "structure_in_r²SCAN": {"shape": "One Ag lies on a 4-fold site of Cd, with 4 Te at 2.79 Å.", "largest_force_eV_per_Å": 0.02, "triplet_above_the_closed_shell_at_this_structure_and_k_point_eV": 1.59, "nearest_and_most_shifted_atoms": {"columns": "atom, x, y and z (Å from the defect's middle), Bader charge (e), and initial-state shift (eV; Cd 3d and Te 3d) from its own site in the perfect crystal, or for one of the defect's own atoms from its reference", "rows": ["Ag1 0.000 0.000 0.000 +0.14 –", "Te2 -1.611 1.611 -1.608 -0.53 -0.49", "Te3 -1.608 -1.611 1.612 -0.53 -0.49", "Te4 1.611 1.610 1.613 -0.53 -0.49", "Te5 1.613 -1.612 -1.608 -0.54 -0.49", "Cd6 -3.251 0.040 -3.248 +0.59 -0.31", "Cd7 -0.041 3.252 -3.248 +0.59 -0.31", "Cd8 0.043 -3.253 -3.249 +0.59 -0.31", "Cd9 -3.251 3.251 -0.037 +0.59 -0.31", "Cd10 3.253 -0.042 -3.249 +0.59 -0.31", "Cd11 -3.250 -3.253 0.045 +0.59 -0.31", "Cd12 -3.249 -0.043 3.254 +0.59 -0.31", "Cd13 3.252 3.252 0.045 +0.59 -0.31", "Cd14 3.253 -3.252 -0.038 +0.59 -0.31", "Cd15 0.043 3.251 3.254 +0.59 -0.31", "Cd16 3.251 0.042 3.254 +0.59 -0.31"]}, "primitive_cell_Å": ["3.2787 -3.2787 0.0000", "-3.2787 0.0000 -3.2787", "3.2787 3.2787 0.0000"], "supercell_matrix": [[-3, -6, -3], [-3, 0, 3], [-3, 0, -3]], "nearest_image_Å": 19.7}, "run_times": ["r²SCAN relaxation in VASP, with core levels and a triplet's single point (216 atoms): 3,486 s on 16 vCPUs (AMD EPYC).", "r²SCAN relaxation of the perfect cell in VASP, with core levels (216 atoms): 1,719 s on 16 vCPUs (AMD EPYC).", "r²SCAN single point in VASP, and its Bader charges in critic2, 2 runs (216 atoms): 1,563 to 2,111 s each on 16 vCPUs (AMD EPYC, Intel Xeon).", "r²SCAN single points without a core hole and with each, in VASP, from a semilocal warm-up, 3 runs (216 atoms): 1,744 to 4,147 s each on 16 vCPUs (AMD EPYC, Intel Xeon).", "HSE06 single point without a core hole, in VASP, from a semilocal warm-up, 2 runs (216 atoms): 4,945 to 5,432 s each on 16 vCPUs (AMD EPYC, Intel Xeon).", "HSE06 single point with a core hole, in VASP, from a semilocal warm-up, 4 runs (216 atoms): 4,794 to 8,454 s each on 16 vCPUs (AMD EPYC, Intel Xeon).", "PBEsol single points without a core hole and with each, in VASP, from a semilocal warm-up, 3 runs (216 atoms): 1,318 to 1,505 s each on 16 vCPUs (AMD EPYC, Intel Xeon).", "PBEsol single point without a core hole, in VASP, from a semilocal warm-up (216 atoms): 646 s on 16 vCPUs (Intel Xeon)."]}